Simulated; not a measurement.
{"formula": "BaTi2O5", "space_group": "C2", "property": "surface energy and band edges", "of": {"face": "(0 0 1)", "terminations": ["half a plane of Ba, with O at 0.68 Å beneath it as cut", "half a plane of Ba, with O at 0.68 Å beneath it as cut"]}, "method": {"name": "r²SCAN on a slab, with HSE06 for the band edges that are marked so", "program": "dft", "known_error": "In our tests on ten faces, ionisation energies were on average 0.4 eV off in HSE06 and 0.8 in r²SCAN, and up to 1.1 and 1.7 too low (MgO), and seven faces' affinities 0.3 and 0.4 eV off on average, and up to 0.9 and 1.2; the surface energy is untested."}, "notes": ["The cut leaves half of one plane on each side, and a face that ends in a whole plane can have very different values.", "The cut breaks 18.1 Ba–O (2.79 to 3.02 Å) and 12.1 Ti–O (2.16 to 2.52 Å) bonds per nm², for the two new faces together.", "The slab's two sides end in the same planes, but their atoms may lie differently, so its energy and stress are their means, and any pair of numbers has one for each.", "The slab is bare and stoichiometric. A learned potential (PET-OMat) chose its cut and starting positions, from which r²SCAN relaxed it, with its middle held. A reconstruction may have been missed.", "The remaining notes are on the crystal's structure and ground state.", "The gap in r²SCAN is typically 20 to 30% too narrow, by our tests."], "structure": {"cell": {"a": 16.902, "b": 3.926, "c": 9.475, "beta": 102.98}, "sites": [["Ba", "2a", 0, 0, 0], ["Ba", "4c", 0.1317, 0.9979, 0.4836], ["Ti", "4c", 0.0387, 0.4714, 0.7095], ["Ti", "4c", 0.1665, 0.5054, 0.1955], ["Ti", "4c", 0.2064, 0.5098, 0.8729], ["O", "2b", 0, 0.51, 0.5], ["O", "4c", 0.035, 0.0162, 0.7093], ["O", "4c", 0.0577, 0.5111, 0.2111], ["O", "4c", 0.1084, 0.5051, 0.9263], ["O", "4c", 0.1525, 0.5059, 0.6858], ["O", "4c", 0.1753, 0.0065, 0.1627], ["O", "4c", 0.2109, 0.5032, 0.3776], ["O", "4c", 0.2352, 0.0073, 0.8991]], "relaxed_in": "r²SCAN", "starting_structure": "a measured one from the Crystallography Open Database", "slab": {"atoms": 144, "thickness_A": 27.7, "surface_cell": {"a": 7.85, "b": 8.68, "gamma": 103.1}}}, "values": {"mean_surface_energy_J_per_m2": 0.81, "ionisation_energy_eV": [4.63, 4.63], "electron_affinity_eV": [2.05, 2.05], "ionisation_energy_hse06_eV": [5.28, 5.28], "electron_affinity_hse06_eV": [1.6, 1.6], "mean_tensile_surface_stress_averaged_over_directions_N_per_m": 1.5, "outer_atoms_move_out_from_slab_middle_A": [{"Ba": -0.24}, {"Ba": -0.23}]}, "ground_state": {"method": "r²SCAN", "program": "dft", "energy_above_hull_meV_per_atom": 5, "magnetic_order": "none"}, "run_times": {"this_property": ["The learned potential PET-OMat, first guess at the structure, which DFT may not use (24 atoms): 13 s on 4 vCPUs (AMD EPYC).", "The learned potential PET-OMat, screening and relaxations of candidate slabs, 5 runs: from 9 s (at most 128 atoms) to 9.7 min (at most 128 atoms, 15 faces) on 16 vCPUs (AMD EPYC), summing to 15 min.", "r²SCAN single point, 15 runs: from 15 s (24 atoms, 78 k-points) to 36 min (216 atoms, 6 k-points, cell with vacuum) on 16 vCPUs, summing to 88 min.", "r²SCAN single point (216 atoms, 24 k-points, cell with vacuum): 2.6 h on 32 vCPUs (AMD EPYC).", "r²SCAN single point, 2 runs (24 atoms): 23 s (54 k-points) and 39 s (63 k-points) on 4 vCPUs (AMD EPYC).", "r²SCAN relaxation in a fixed cell, 4 runs (cell with vacuum): from 5.5 min (48 atoms, 10 k-points, 10 steps) to 47 min (144 atoms, 6 k-points, 9 steps) on 16 vCPUs, summing to 78 min.", "r²SCAN single point with band energies, 2 runs (cell with vacuum): 8.7 min (72 atoms, 18 k-points, bands at 26 k-points) and 20 min (144 atoms, 9 k-points, bands at 20 k-points) on 16 vCPUs.", "r²SCAN single point with band energies, 2 runs (24 atoms, 36 k-points, bands at 1 k-point): 14 to 15 s each on 4 vCPUs (AMD EPYC).", "HSE06 single point with band energies (24 atoms, 36 k-points, bands at 3 k-points): 5.5 min on 16 vCPUs (AMD EPYC).", "HSE06 single point (96 atoms, 4 k-points, cell with vacuum): 37 min on 32 vCPUs (AMD EPYC).", "HSE06 single point (48 atoms, 8 k-points, cell with vacuum): 15 min on 16 vCPUs (AMD EPYC).", "Together these used 163 vCPU-hours.", "These runs were for 4 cuts of its faces together."]}}